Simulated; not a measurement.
{"formula": "YbNiSn", "space_group": "Pnma", "property": "Bader charges", "method": {"name": "r²SCAN, with Bader's analysis of the density", "program": "our DFT code", "known_error": "In our tests on over 100 crystals, our DFT code's and VASP's mean charges of an element differed by 0.01 e in the median, and by about 0.3 e at most, in perchlorates, where our DFT code's match a calculation with all the electrons."}, "notes": ["A Bader charge is not an oxidation state: in a salt it's usually smaller, and in an alloy it also counts how the atoms share the space.", "Our own script averages the atoms' charges, and gives any maximum of the density on a bond between two like atoms of a non-metal or metalloid to those atoms.", "Electrons between the atoms, as in an electride, count as an atom's unless the density has a maximum there.", "The values leave out spin–orbit coupling.", "The remaining notes are on the crystal's structure and ground state.", "r²SCAN binds trivalent Yb too weakly, by about 0.6 eV for each Yb atom beyond its usual error, and divalent YbCl₂ by 0.4, in our tests against measurement. It also puts Yb's filled 4f levels too high, which narrows the gap of a compound of divalent Yb or closes it."], "caution": "The crystal's structure or ground state is in some doubt; see the notes after the results.", "values": {"mean_charges_e": {"Yb": 1.36, "Ni": -0.8, "Sn": -0.56}, "mean_basin_volumes_Å3": {"Yb": 16.5, "Ni": 18.4, "Sn": 25.2}}, "structure": {"cell": {"a": 7.136, "b": 4.458, "c": 7.556}, "sites": [["Yb", "4c", -0.0164, 0.25, 0.1936], ["Ni", "4c", 0.1984, 0.25, 0.591], ["Sn", "4c", 0.3187, 0.25, 0.9158]], "relaxed_in": "r²SCAN", "starting_structure": "a measured one from the Crystallography Open Database"}, "ground_state": {"method": "r²SCAN", "program": "our DFT code", "energy_above_hull_meV_per_atom": 0, "magnetic_order": "none"}, "notes_on_the_results": {"notes": ["The remaining notes are on the crystal's structure and ground state.", "Learned potentials relaxed some other structures of this formula and put them higher, and DFT didn't calculate them, so one may still be lower.", "Spin–orbit coupling takes the ground state's density of states at the Fermi level from 1.00 to 2.05 per eV per atom. So large a change may come from a sharp peak, and is then unreliable."]}, "run_times": {"this_property": ["Our DFT code, r²SCAN single point with Bader charges (12 atoms, 400 k-points): 22 s on 16 vCPUs (AMD EPYC)."]}}